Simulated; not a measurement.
{"formula": "Mn24Fe5", "space_group": "Fmm2", "property": "magnetic moments under pressure", "method": {"name": "r²SCAN, from cells of slightly less and more volume with the shape and atoms relaxed, at 0 K", "program": "dft", "known_error": "In our tests of r²SCAN on three strongly magnetic metals, the net moment's fall with pressure was within 12% of the measured one in two of them, but three times too small in YFe₂, and in 29 crystals whose d ln m/d ln V was 1 or more, another meta-GGA found no magnetic order in half, and typically differed by a factor of two in the rest."}, "notes": ["r²SCAN can give V, Cr or Mn moments that are too large, or that the real metal lacks, and may then make it far too soft. In one test, on ten metals in which a third or more of the atoms were of those elements and had at least 1 μB, three bulk moduli were 24 to 43% below the measured ones, and the rest within 18%.", "The remaining notes are on the crystal's structure and ground state.", "r²SCAN puts the magnetic metals Cr, Fe and Co too low in energy beside many of their compounds, so one that has been made can seem unstable, most of all where that element is among its competing phases.", "r²SCAN can give a metal moments that are too large, or that the real one lacks, and can choose the wrong order.", "r²SCAN's large moments on Mn made several metals' volumes over 5% too large in our tests."], "caution": "The crystal's structure or ground state is in some doubt; see the notes after the results.", "structure": {"cell": {"a": 13.152, "b": 13.225, "c": 9.117}, "sites": [["Mn", "8c", 0, 0.0913, 0], ["Mn", "8c", 0, 0.1471, 0.2648], ["Mn", "8d", 0.0935, 0, 0.4576], ["Mn", "8d", 0.1446, 0, 0.1944], ["Mn", "16e", 0.098, 0.1847, 0.8212], ["Mn", "16e", 0.1586, 0.2009, 0.0893], ["Mn", "16e", 0.1878, 0.0975, 0.6404], ["Mn", "16e", 0.1995, 0.1604, 0.3742], ["Fe", "4a", 0, 0, 0.7216], ["Fe", "8c", 0, 0.1654, 0.5544], ["Fe", "8d", 0.1739, 0, 0.9133]], "relaxed_in": "r²SCAN", "starting_structure": "a calculated one from the Alexandria database"}, "values": {"log_moment_slope_with_log_volume": 0.9, "hydrostatic_bulk_modulus_GPa": 73.0}, "ground_state": {"method": "r²SCAN", "program": "dft", "energy_above_hull_meV_per_atom": 120, "magnetic_order": "antiferromagnetic", "kind_of_order_is_decided_in_this_method": false}, "notes_on_the_results": {"notes": ["With 2% less and more volume (steps of 0.02 in ln V), and the shape and atoms relaxed, in the same magnetic order, the pressure changes by +1.50 and −1.42 GPa, which is a bulk modulus of 73.0 GPa. Each 1% of volume changes a by 0.44%, b by 0.25% and c by 0.31%.", "The integral of the spin density's size, which is 3.49 μB per atom, changes by −1.86% when squeezed and by +1.76% when stretched, so d ln m/d ln V is 0.90.", "The remaining notes are on the crystal's structure and ground state.", "The crystal's relaxation began in space group I-43m with 29 atoms in the primitive cell, and didn't keep that symmetry.", "The magnetic order is undecided, since the lowest states are too close to rank with confidence.", "A non-collinear magnetic order, of which none was calculated, is likely to be lower."]}, "run_times": {"this_property": ["r²SCAN relaxation in a fixed cell, 6 runs (58 atoms, 108 k-points, spin-polarised): from 8.2 min (5 steps) to 14 min (7 steps) on 16 vCPUs (Intel Xeon), summing to 63 min."]}}